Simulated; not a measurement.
{"material": "Pt(001) on BaF₂(110) (fluorite structure)", "family": "metal films on oxides and halides", "design": {"metal": "Pt(001)", "substrate": "BaF2(110)"}, "interface": "Pt(001) on BaF₂(110) (fluorite structure)", "metal_structure": "fcc", "model": "A clean film on a clean face, at 0 K. It is strained to a common cell with at least six of its atoms to a layer, and never to a smaller one or a multiple of that, even where the two lattices match, so it usually meets the face at many different sites. The work of adhesion is the work to part them, or twice the metal's surface energy if that is less. The contact angle follows from it by the Young–Dupré equation.", "method": "r²SCAN+rVV10 with PAW at 450 eV, in the DFT code. The learned potential PET-MAD searched for the face's reconstruction and the film's placing, and DFT relaxed the lowest that it found, with the ceramic's lower half held and the film's outer layers rigid. There is no dipole correction. Each material's crystal and surface energy, and an insulator's band edges, were calculated once beforehand, and aren't among this design's timed runs.", "check_against_measurements": {"summary": "The work of adhesion was compared with published wetting, mostly read at second hand (Harding 1970, Ogino 1973, Li 1992, Gladkikh 2015, and others). Nearly all is of liquid drops, whose works were divided by 0.78, the median ratio of the liquids' measured tensions to the calculated surface energies. On 46 pairs, changes were 0.73 J/m² off, against 0.84 for predicting none, but changes of substrate alone were no better than predicting none, and Fe, Co and Ni on silica came out about 1 J/m² too low. So the least change is supported only for a change of metal. A single contact angle, fitted to all pairs, does better, at 0.60. Pairs that reacted in the laboratory were left out, though some are allowed here, such as Ti on MgO. The angle was not scored, and the height and the barrier are unchecked. Three pairs that were found later, on Y₂O₃ and BaTiO₃, were missed by 0.4 to 0.6 J/m², and leave those figures nearly as they are. Only 16 of the listed crystals were compared, so the rest are unchecked, as are films of Sb, Bi and compounds.", "properties": {"work of adhesion": {"bar": "missed, with an error in a change of 0.73 J/m² where at most 0.45 was allowed, and 73% of signs right where 80% were needed", "least_change_taken_as_resolved": "0.8 J/m²"}}, "failed": {"a work of adhesion's change between two substrates": "an error in a change of 0.68 J/m², against a bar of 0.45 and 0.60 for predicting no change"}}, "caution": "Some of these results are doubtful; see the notes after them.", "work_of_adhesion_J_per_m2": 0.49, "work_to_part_J_per_m2": 0.49, "work_to_part_before_sides_relax_J_per_m2": 0.65, "work_to_part_by_PET_MAD_J_per_m2": 0.21, "given_back_as_sides_relax_J_per_m2": {"film": 0.04, "ceramic": 0.12}, "contact_angle_degrees": 143, "metal_surface_energy_J_per_m2": 2.5, "ceramic_surface_energy_mean_of_both_faces_J_per_m2": 0.6, "first_layer_above_highest_ceramic_atom_angstrom": 2.25, "first_layer_to_nearest_ceramic_atom": {"Pt–F": {"least_angstrom": 2.12, "mean_angstrom": 3.33, "film_atoms": 10, "film_atoms_near_the_least": 1, "near_means_within_angstrom": 0.35}, "Pt–Ba": {"least_angstrom": 3.24, "mean_angstrom": 3.8, "film_atoms": 10, "film_atoms_near_the_least": 2, "near_means_within_angstrom": 0.35}}, "in_the_top_angstrom_of_a_cell_of_the_bare_face": "2 F and 1 Ba", "area_angstrom2": 80.5, "film_principal_strains": [0.0529, -0.0073], "angle_as_laid_between_film_shortest_in_plane_bond_and_face_shortest_repeat_degrees": 25.2, "k_mesh": [4, 2, 1], "electron_barrier_with_HSE06_edges_eV": 4.91, "ceramic_HSE06_gap_on_its_mesh_eV": 8.87, "barrier_range_over_the_middle_atoms_eV": 0.62, "barrier_definition": "The bulk's HSE06 conduction edge, lined up on the electrostatic potential at the slab's middle atoms, less the slab's r²SCAN+rVV10 Fermi level. The range is the span of those atoms' line-ups. That span is between single sites of a thin, relaxed slab, and isn't the mean's error. In 173 test designs the innermost atoms alone moved the mean by at most about 0.25 eV.", "bulk_HSE06_and_r2SCAN_edges_seconds_on_16_CPUs": 5, "structure_relaxed_by_PET_MAD": {"cell_angstrom": [[0.0, 6.162, 0.0], [-13.071, 0.0, 0.0], [0.0, 0.0, 26.288]], "elements": ["F", "F", "F", "Ba", "Ba", "Ba", "F", "F", "F", "F", "F", "F", "Ba", "Ba", "Ba", "F", "F", "F", "F", "F", "F", "Ba", "Ba", "Ba", "F", "F", "F", "F", "F", "F", "Ba", "Ba", "Ba", "F", "F", "F", "Pt", "Pt", "Pt", "Pt", "Pt", "Pt", "Pt", "Pt", "Pt", "Pt", "Pt", "Pt", "Pt", "Pt", "Pt", "Pt", "Pt", "Pt", "Pt", "Pt", "Pt", "Pt", "Pt", "Pt", "Pt", "Pt", "Pt", "Pt", "Pt", "Pt", "Pt", "Pt", "Pt", "Pt", "Pt", "Pt", "Pt", "Pt", "Pt", "Pt"], "positions_angstrom": [[-6.535, 1.425, 5.513], [-2.178, 1.425, 5.513], [-10.891, 1.425, 5.513], [-8.714, 0.0, 5.547], [-4.357, 0.0, 5.547], [-0.001, 0.0, 5.547], [-6.533, 4.732, 5.5], [-2.176, 4.732, 5.5], [-10.89, 4.732, 5.5], [-8.714, 4.621, 7.596], [-4.357, 4.621, 7.596], [0.0, 4.621, 7.596], [-6.535, 3.081, 7.596], [-2.178, 3.081, 7.596], [-10.892, 3.081, 7.596], [-8.714, 1.54, 7.596], [-4.357, 1.54, 7.596], [0.0, 1.54, 7.596], [-6.545, 1.526, 9.783], [-2.155, 1.522, 9.776], [-10.881, 1.519, 9.787], [-8.717, -0.026, 9.874], [-4.347, 0.054, 9.828], [0.018, -0.027, 9.871], [-6.425, 4.6, 9.886], [-2.262, 4.603, 9.87], [-10.883, 4.596, 9.791], [-8.709, 4.5, 11.896], [-4.192, 4.556, 12.797], [0.02, 4.498, 11.904], [-6.603, 3.016, 11.939], [-2.08, 3.02, 11.929], [-10.886, 3.053, 11.907], [-8.704, 1.587, 11.934], [-4.354, 1.742, 11.764], [-13.036, 1.579, 11.916], [-11.707, 7.321, 15.066], [-10.421, 4.838, 15.077], [-9.104, 8.554, 15.054], [-14.294, 6.1, 15.039], [-13.028, 9.764, 15.046], [-18.272, 7.354, 15.054], [-16.869, 4.959, 14.846], [-15.642, 8.524, 15.114], [-20.858, 6.079, 15.06], [-19.584, 9.768, 15.139], [-11.068, 9.155, 16.927], [-9.764, 6.7, 16.917], [-8.46, 4.234, 16.934], [-13.686, 7.933, 16.93], [-12.38, 5.454, 16.917], [-17.581, 9.189, 16.912], [-16.322, 6.623, 16.882], [-14.999, 4.243, 16.903], [-20.219, 7.904, 16.938], [-18.888, 5.472, 16.912], [-11.723, 7.307, 18.825], [-10.416, 4.842, 18.825], [-9.109, 8.539, 18.825], [-14.337, 6.074, 18.825], [-13.03, 9.771, 18.825], [-18.258, 7.307, 18.825], [-16.951, 4.842, 18.825], [-15.644, 8.539, 18.825], [-20.872, 6.074, 18.825], [-19.565, 9.771, 18.825], [-11.069, 9.155, 20.788], [-9.762, 6.691, 20.788], [-8.455, 4.226, 20.788], [-13.683, 7.923, 20.788], [-12.376, 5.458, 20.788], [-17.605, 9.155, 20.788], [-16.298, 6.691, 20.788], [-14.99, 4.226, 20.788], [-20.219, 7.923, 20.788], [-18.912, 5.458, 20.788]]}, "structure_relaxed_by_DFT": {"cell_angstrom": [[0.0, 6.162, 0.0], [-13.071, 0.0, 0.0], [0.0, 0.0, 26.288]], "elements": ["F", "F", "F", "Ba", "Ba", "Ba", "F", "F", "F", "F", "F", "F", "Ba", "Ba", "Ba", "F", "F", "F", "F", "F", "F", "Ba", "Ba", "Ba", "F", "F", "F", "F", "F", "F", "Ba", "Ba", "Ba", "F", "F", "F", "Pt", "Pt", "Pt", "Pt", "Pt", "Pt", "Pt", "Pt", "Pt", "Pt", "Pt", "Pt", "Pt", "Pt", "Pt", "Pt", "Pt", "Pt", "Pt", "Pt", "Pt", "Pt", "Pt", "Pt", "Pt", "Pt", "Pt", "Pt", "Pt", "Pt", "Pt", "Pt", "Pt", "Pt", "Pt", "Pt", "Pt", "Pt", "Pt", "Pt"], "positions_angstrom": [[-6.535, 1.425, 5.513], [-2.178, 1.425, 5.513], [-10.891, 1.425, 5.513], [-8.714, 0.0, 5.547], [-4.357, 0.0, 5.547], [-0.001, 0.0, 5.547], [-6.533, 4.732, 5.5], [-2.176, 4.732, 5.5], [-10.89, 4.732, 5.5], [-8.714, 4.621, 7.596], [-4.357, 4.621, 7.596], [0.0, 4.621, 7.596], [-6.535, 3.081, 7.596], [-2.178, 3.081, 7.596], [-10.892, 3.081, 7.596], [-8.714, 1.54, 7.596], [-4.357, 1.54, 7.596], [0.0, 1.54, 7.596], [-6.54, 1.538, 9.796], [-2.144, 1.527, 9.785], [-10.871, 1.519, 9.807], [-8.708, -0.017, 9.871], [-4.337, 0.064, 9.812], [0.027, -0.027, 9.869], [-6.414, 4.616, 9.888], [-2.259, 4.609, 9.882], [-10.879, 4.6, 9.806], [-8.692, 4.511, 11.887], [-4.197, 4.597, 12.772], [0.028, 4.504, 11.927], [-6.576, 3.04, 11.925], [-2.071, 3.018, 11.916], [-10.867, 3.057, 11.906], [-8.678, 1.586, 11.973], [-4.343, 1.724, 11.799], [-13.028, 1.573, 11.929], [-11.717, 7.304, 15.026], [-10.437, 4.827, 15.046], [-9.117, 8.534, 15.028], [-14.31, 6.086, 15.018], [-13.036, 9.759, 15.026], [-18.267, 7.323, 15.032], [-16.865, 4.888, 14.837], [-15.63, 8.52, 15.088], [-20.867, 6.058, 15.03], [-19.607, 9.744, 15.12], [-11.083, 9.144, 16.883], [-9.776, 6.686, 16.878], [-8.481, 4.224, 16.893], [-13.687, 7.92, 16.894], [-12.392, 5.449, 16.881], [-17.595, 9.174, 16.865], [-16.326, 6.648, 16.863], [-15.022, 4.244, 16.865], [-20.234, 7.889, 16.902], [-18.889, 5.455, 16.869], [-11.74, 7.303, 18.738], [-10.433, 4.838, 18.738], [-9.126, 8.535, 18.738], [-14.354, 6.071, 18.738], [-13.047, 9.768, 18.738], [-18.275, 7.303, 18.738], [-16.968, 4.838, 18.738], [-15.661, 8.535, 18.738], [-20.889, 6.071, 18.738], [-19.582, 9.768, 18.738], [-11.086, 9.152, 20.701], [-9.779, 6.687, 20.701], [-8.472, 4.222, 20.701], [-13.7, 7.919, 20.701], [-12.394, 5.455, 20.701], [-17.622, 9.152, 20.701], [-16.315, 6.687, 20.701], [-15.008, 4.222, 20.701], [-20.236, 7.919, 20.701], [-18.929, 5.455, 20.701]]}, "notes_on_the_results": {"warnings": ["The ceramic's top, from which the height is taken, is at its highest F, and 0.85 Å above the bare face's. Of the atoms in its outer 1 Å, 1 of 6 F has risen by 0.85 Å and 1 of 6 F has sunk by 0.12 Å. The rest have kept their heights within 0.1 Å."]}, "run_times": ["search of a film's placings with PET-MAD (76 atoms): 38 s on 16 vCPUs (AMD EPYC).", "r²SCAN+rVV10 relaxation of a slab, 5 runs (36 to 76 atoms): 32 to 211 s each on 16 vCPUs (AMD EPYC).", "r²SCAN+rVV10 levels of a slab (76 atoms): 34 s on 16 vCPUs (AMD EPYC)."]}